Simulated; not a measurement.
{"formula": "Cs3TiTe3", "space_group": "C2/m", "property": "electric field gradients and quadrupole couplings", "method": {"name": "r²SCAN+rVV10", "program": "dft", "known_error": "In our tests on 74 crystals, none a known magnet or with a U, 83 quadrupole couplings lay typically 10% from the measured ones, but small ones can be far off, and in four salts with nearly degenerate d orbitals Fe's Mössbauer splittings were mostly 1.6 to 3 times too large."}, "notes": ["The gradients are for atoms at rest. Vzz is the tensor's principal value of largest size. A coupling is the size of eQVzz/h, for the isotope's tabulated quadrupole moment Q (Stone, IAEA, INDC(NDS)-0833, 2021). A site's number counts its element's sites in the structure's order.", "Spin–orbit coupling is left out, which can move the gradients at and beside Te. In our tests it moved some heavy elements' by next to nothing, and Bi's in Bi₂Se₃ by over half.", "The gradients are those of the magnetic state, whose order, uneven filling of the orbitals or slight distortion can give a site a gradient or an asymmetry that the structure's symmetry forbids. Where it makes a site's atoms differ, the largest is given. An NQR line leaves out the hyperfine field of that order, which would split it.", "The remaining notes are on the crystal's structure and ground state.", "Without a U, the gap in r²SCAN+rVV10 of a compound with moments on an open d shell can be several times too narrow.", "r²SCAN+rVV10 can choose the wrong magnetic order, or give one to a crystal that really has none."], "caution": "Some of these results are doubtful; see the notes after them.", "values": {"sites": {"Cs1": {"Vzz_1e21_V_per_m2": -7.3, "asymmetry": 0.35, "isotope": "133Cs", "quadrupole_coupling_size_MHz": 0.605, "highest_NQR_line_MHz": 0.128}, "Cs2": {"Vzz_1e21_V_per_m2": 4.14, "asymmetry": 0.76, "isotope": "133Cs", "quadrupole_coupling_size_MHz": 0.343, "highest_NQR_line_MHz": 0.069}, "Cs3": {"Vzz_1e21_V_per_m2": -1.34, "asymmetry": 0.5, "isotope": "133Cs", "quadrupole_coupling_size_MHz": 0.111, "highest_NQR_line_MHz": 0.023}, "Ti": {"Vzz_1e21_V_per_m2": 5.86, "asymmetry": 0.83, "Vzz_axis": "along b", "isotope": "49Ti", "quadrupole_coupling_size_MHz": 35.0, "highest_NQR_line_MHz": 6.95}, "Te1": {"Vzz_1e21_V_per_m2": 4.31, "asymmetry": 0.36}, "Te2": {"Vzz_1e21_V_per_m2": -2.23, "asymmetry": 0.33}}}, "structure": {"cell": {"a": 9.661, "b": 14.089, "c": 9.614, "beta": 107.54}, "sites": [["Cs", "4g", 0, 0.1599, 0], ["Cs", "4h", 0, 0.3011, 0.5], ["Cs", "4i", 0.3887, 0, 0.1301], ["Ti", "4i", 0.1343, 0, 0.6376], ["Te", "4i", 0.1452, 0, 0.3613], ["Te", "8j", 0.2292, 0.3485, 0.2228]], "relaxed_in": "r²SCAN+rVV10", "starting_structure": "a calculated one from the Alexandria database"}, "ground_state": {"method": "r²SCAN+rVV10", "program": "dft", "energy_above_hull_meV_per_atom": 0, "magnetic_order": "antiferromagnetic"}, "notes_on_the_results": {"notes": ["Where the asymmetry is near 1, Vzz's sign and axis say little."]}, "run_times": {"this_property": ["r²SCAN+rVV10 single point with electric field gradients (14 atoms, 64 k-points, spin-polarised): 2.4 min on 16 vCPUs (Intel Xeon)."]}}